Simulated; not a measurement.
{"formula": "Zr2Fe2Ge2C", "space_group": "C2/m", "property": "altermagnetism and spin splitting", "method": {"name": "r²SCAN", "program": "dft", "known_error": "Its classing of a given order agreed with a second analysis for all 137 antiferromagnets in our tests, so it is as sure as the calculated order and structure."}, "notes": ["The remaining notes are on the crystal's structure and ground state.", "r²SCAN puts the magnetic metals Cr, Fe and Co too low in energy beside many of their compounds, so one that has been made can seem unstable, most of all where that element is among its competing phases.", "r²SCAN can give a metal moments that are too large, or that the real one lacks, and can choose the wrong order."], "structure": {"cell": {"a": 10.293, "b": 3.614, "c": 6.643, "beta": 123.4}, "sites": [["Zr", "4i", 0.4388, 0, 0.7195], ["Fe", "4i", 0.2045, 0, 0.0823], ["Ge", "4i", 0.1441, 0, 0.6601], ["C", "2a", 0, 0, 0]], "relaxed_in": "r²SCAN", "starting_structure": "a calculated one, made by putting other elements into a structure from the Materials Project or the Crystallography Open Database and relaxing it with the learned potential PET-OMat"}, "values": {"is_altermagnet": false, "largest_spin_moment_within_a_sphere_μB": 2.25}, "ground_state": {"method": "r²SCAN", "program": "dft", "energy_above_hull_meV_per_atom": 47, "magnetic_order": "antiferromagnetic"}, "notes_on_the_results": {"notes": ["In the calculated order, spins are parallel out to 3.61 Å, and opposed in all of the Fe–Fe pairs at 3.72 Å and in all at 5.19 Å. The real crystal's pattern can be another.", "It isn't an altermagnet, since a translation takes one spin's atoms to the other's, which makes the two spins' bands the same at every k-point. None of the orders that were searched is one."]}}